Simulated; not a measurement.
{"formula": "Nb3Mn", "space_group": "Fm-3m", "property": "relaxed structure and formation energy", "method": {"name": "r²SCAN", "program": "dft", "known_error": "On magnetic metals in our tests, it missed measured formation enthalpies by 0.08 eV per atom and volumes by 2% on average. Its competing phases and elements may have used any of our builds. Put on one zero, their energies agreed within 0.13 meV per atom in nine of ten, but about one magnetic run in fifty ended in another state."}, "notes": ["A learned potential took the relaxation's first steps, and DFT finished it. No distortion of lower symmetry was looked for, except any that an order of spins or orbitals brings, so the crystal may be unstable against one.", "The hull is built from a list of measured and predicted phases of these elements, in the same method. Most of those were relaxed by a learned potential and then loosely by DFT, which in a few left the potential's cell as it was.", "In our tests the cohesive energies of 22 transition metals missed by 0.4 eV per atom on average, and a compound carries its elements' errors in proportion.", "The states at the Fermi level are averaged over about 0.1 eV.", "A label such as Nb1 counts that element's sites, in the structure's order.", "The formation energy is relative to bcc Nb and antiferromagnetic δ-Mn (lower in r²SCAN than its usual form).", "r²SCAN can give a metal moments that are too large, or that the real one lacks, and can choose the wrong order."], "caution": "Some of these results are doubtful; see the notes after them.", "structure": {"cell": {"a": 6.442}, "sites": [["Nb", "4a", 0, 0, 0], ["Nb", "8c", 0.25, 0.25, 0.25], ["Mn", "4b", 0.5, 0.5, 0.5]], "relaxed_in": "r²SCAN", "before_relaxation": {"source": "a calculated one from the Alexandria database", "space_group": "Fm-3m", "cell": {"a": 6.398}, "sites": [["Nb", "4a", 0, 0, 0], ["Nb", "8c", 0.25, 0.25, 0.25], ["Mn", "4b", 0.5, 0.5, 0.5]]}}, "values": {"formation_energy_eV_per_atom": 0.068, "energy_above_hull_meV_per_atom": 82, "cohesive_energy_eV_per_atom": 5.56, "band_gap_eV": 0.0, "states_at_fermi_level_per_eV_per_atom": 0.98, "unenhanced_sommerfeld_coefficient_mJ_per_K2_per_mol_of_atoms": 2.31, "density_g_per_cm3": 8.29, "volume_Å3_per_atom": 16.71, "magnetic_order": "antiferromagnetic", "kind_of_order_is_decided_in_this_method": true, "net_moment_μB_per_formula_unit": 0.0, "dimensions_of_bonding": 3, "is_polar": false, "nearest_neighbours_Å": {"Nb–Mn": 2.79, "Nb–Nb": 2.79}, "neighbours": {"Nb1": "8 Nb at 2.79 Å and 6 Mn at 3.22 Å", "Nb2": "4 Mn at 2.79 Å and 10 Nb (4 at 2.79 and 6 at 3.22 Å)", "Mn": "14 Nb (8 at 2.79 and 6 at 3.22 Å)"}, "lowest_mixture_of_other_formulas": [{"formula": "Nb", "share_of_atoms": 0.625}, {"formula": "NbMn2", "space_group": "Ama2", "share_of_atoms": 0.375, "formation_energy_eV_per_atom": -0.037}], "energy_above_that_mixture_meV_per_atom": 82}, "notes_on_the_results": {"notes": ["Another structure of this formula, one from Alexandria in space group Immm, lies 4 meV per atom above the crystal, which counts as a tie, and has nearly the same volume.", "The relaxed crystal is itself among the listed phases, one built by analogy.", "In its magnetic order, a distortion strains the crystal by up to 1.2%, which is averaged out in the structure that is given."]}, "run_times": {"relaxation_and_ground_state": ["The learned potential PET-OMat, first guess at the structure, which DFT may not use (4 atoms): 9 s on 4 vCPUs (AMD EPYC).", "r²SCAN single point, 2 runs (4 atoms, spin-polarised): 6 s (8×8×8 k-mesh, light settings) and 11 s (5×5×5 k-mesh) on 4 vCPUs.", "r²SCAN relaxation (4 atoms, 8×8×8 k-mesh, spin-polarised, 6 steps): 13 s on 4 vCPUs (Intel Xeon).", "r²SCAN relaxation, 4 runs (spin-polarised): from 9 s (8 atoms, 640 k-points, 6 steps) to 30 s (8 atoms, 256 k-points, 5 steps) on 16 vCPUs, summing to 77 s.", "r²SCAN single point, 7 runs: from 2 s (4 atoms, 8×8×8 k-mesh, light settings) to 25 s (16 atoms, 128 k-points, spin-polarised, light settings) on 4 vCPUs, summing to 77 s.", "r²SCAN single point with band energies (8 atoms, 640 k-points, bands at 157 k-points, spin-polarised): 19 s on 16 vCPUs (Intel Xeon).", "Together these used 33 vCPU-minutes."]}}